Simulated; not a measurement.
{"property": "hyperfine couplings of a paramagnetic defect, as ESR and ENDOR would see them", "host": "wurtzite AlN", "formula": "AlN", "defect": "Mn on a site of Al", "symbol": "Mn_Al", "charge": 0, "spin_S": "2", "method": "Every coupling is calculated by DFT, and not measured, in the plane-wave PAW program VASP 6.6.1 (a patched build), with the tensors as in Szász, Hornos, Marsman and Gali (Phys. Rev. B 88, 075202). Each is under its method's name: the screened hybrid HSE06; DD-PBE0, an unscreened hybrid with a share of 1/ε∞ = 0.236 of exact exchange (with ε∞ from r²SCAN in our DFT code); the meta-GGA r²SCAN; or the GGA PBEsol. With less exact exchange a trapped carrier tends to spread further. The cell has 160 sites, on r²SCAN's lattice from our DFT code, with the Γ point alone, a cutoff of 400 eV and the PAW files Al_GW, Mn_pv and N. The starting structure and the spin came from an earlier search over sites, shapes and spins, in r²SCAN and HSE06 in our DFT code. HSE06 relaxed it at that spin, aiming at forces under 0.05 eV/Å. Each method was then made self-consistent at that one structure and spin, from HSE06's orbitals. To show the one k-point's error, which is probably smaller in the hybrids, PBEsol was also run on a 2×2×2 Monkhorst–Pack mesh. The contact term includes VASP's perturbative term for the core's polarisation at Mn and N, which VASP finds with a GGA's potential in every method. It leaves out the frozen core's polarisation at Al. No zero-field splitting is given, since this method can't give one for spins on heavier atoms or on separate anions. The calculation is scalar-relativistic, with no spin–orbit coupling, and so has no g shift and no orbital term. It has no vibrations either. Nuclear spins, moments and abundances are from EasySpin's table, after Stone (IAEA INDC(NDS)-0658 and 0650).", "lab_check": "For transition-metal guests' own nuclei, the method missed its check against 28 measured couplings: HSE06's median error in a coupling's size was 39%, with 8 within 30%. DD-PBE0's was 39%, r²SCAN's 51% and PBEsol's 48%. Even the 16 d³ and d⁵ ions of V to Fe, which have little orbital moment, were all too small in size in HSE06, by 30 to 57%. The 5 d⁷ and d⁸ ions of Co, Ni and Cu, whose orbital term is left out, were all too large, by 15 to 216%. For nuclei other than transition-metal guests' own, the method passed its check against 73 measured couplings of 45 centres: HSE06's median error in a coupling's size was 7%, with 65 within 30%. DD-PBE0's was 7%, r²SCAN's 10% and PBEsol's 19%. HSE06's median error in 16 measured quadrupole couplings' sizes was 8%, and 58 of 71 centres had the point group of their source's model. Signs weren't checked, and many of the measured values were read from abstracts or from others' tables. Another 8 measured centres have no finished calculation.", "known_error": "In tests in HSE06 on a few centres, the largest coupling of the atom with the most spin changed by up to 7% in a cell twice as large (5 centres, in SiC, AlN, Si₃N₄ and HfO₂), by up to 3% with a higher cutoff and finer grids (9 centres), and by under 1% when relaxed further (10). In the first two of those tests, weaker couplings changed by up to 11% and 6%. All of those were at the Γ point. For five more centres in smaller cells of InGaZnO₄, In₂O₃ and ZnO, three of them at a mean-value point, the higher cutoff and finer grids changed none by over 4%. In narrower gaps the spin reaches further, and the errors are larger: for Se⁺ in Si, in PBEsol, 512 sites on a mesh changed the nearest Si's coupling by about 20%, and a weaker one by over a factor of two. Each PAW file was tested on a few small radicals or free ions, against all-electron X2C in PySCF in the same functional, with the coupling's operator by our own code. Each isotope below has VASP's error in a for the worst test with s-like spin, and for the worst with pure p or d spin, whose a comes from polarisation alone, where there was such a test. Those errors are percentages of the all-electron HSE06 value, and a positive one lies on the side away from zero. With p or d spin, much of r²SCAN's and PBEsol's difference from HSE06 in a is this error in the core's treatment, so b and the atoms' spins compare the functionals more fairly. The field gradients weren't tested in that way. Quadrupole couplings of B, Zn, Ga, Ge and In may be somewhat off. Searching 61 defects again, with three times the random moves, found a lower state at 7 of their 183 stable charges (4%).", "definitions": "Couplings are for H = S·A·I, with the state's whole spin S, and include the sign of the isotope's magnetic moment. The isotropic part a is the contact term. The axial part b is half of the dipolar principal value of largest size, so an axial tensor has a + 2b along its axis and a − b across it. At g = 2, 28.0 MHz splits a line by 1 mT. Vzz is the electric field gradient's principal value of largest size, and η is |Vxx − Vyy|/|Vzz|. In the methods other than HSE06, b and Vzz are from the principal values whose axes lie nearest to HSE06's. An atom's spin is the net spin, in electrons, of all the space that is nearer to it than to any other atom, so a vacancy's is shared among its neighbours. The parts by angular momentum are those within its PAW sphere, which misses much of a diffuse orbital and can take in some of a neighbour's. Places are in Å from the defect's middle. They and the axes are in the Cartesian frame of the primitive cell below. A small v is a vacancy.", "notes": ["Spin lies in the d shell of Mn. Except in high-spin d⁵ and octahedral d³, the missing orbital term can change its couplings by up to a factor of three, or even their sign.", "The quadrupole coupling of Al may be somewhat too small, through its PAW file."], "structure_in_HSE06": {"in_words": "One Mn lies on a 4-fold site of Al, with 4 N at 1.91 to 1.99 Å.", "atoms_as_element_x_y_z_spin": ["Mn 0.00 0.00 0.00 3.78", "N 0.00 0.00 1.91 -0.08", "N -1.65 -0.95 -0.57 0.06", "N 1.65 -0.95 -0.57 0.06", "N 0.00 1.90 -0.57 0.06"]}, "spin_on_all_atoms_by_element": {"HSE06": {"Al": 0.1, "Mn": 3.78, "N": 0.12}, "DD-PBE0": {"Al": 0.1, "Mn": 3.76, "N": 0.13}, "r²SCAN": {"Al": 0.12, "Mn": 3.66, "N": 0.22}, "PBEsol": {"Al": 0.16, "Mn": 3.49, "N": 0.35}, "PBEsol on the mesh": {"Al": 0.16, "Mn": 3.5, "N": 0.34}}, "isotopes": {"⁵⁵Mn": {"I": "5/2", "γ/2π_MHz/T": 10.529, "Q_barn": 0.33, "natural_abundance_percent": 100.0, "tests_on_radicals": {"with pure d spin": {"all_electron_a_in_HSE06_MHz": -291, "VASP's_error_percent": {"HSE06": -9, "r²SCAN": 13, "PBEsol": 0}}}}, "¹⁴N": {"I": "1", "γ/2π_MHz/T": 3.078, "Q_barn": 0.02044, "natural_abundance_percent": 99.632, "tests_on_radicals": {"with s-like spin": {"all_electron_a_in_HSE06_MHz": 127, "VASP's_error_percent": {"HSE06": 2, "r²SCAN": 13, "PBEsol": 5}}, "with pure p spin": {"all_electron_a_in_HSE06_MHz": 26.2, "VASP's_error_percent": {"HSE06": 6, "r²SCAN": 67, "PBEsol": 22}}, "VASP's_error_in_b_in_HSE06_percent": 3}}, "²⁷Al": {"I": "5/2", "γ/2π_MHz/T": 11.103, "Q_barn": 0.1466, "natural_abundance_percent": 100.0, "tests_on_radicals": {"with s-like spin": {"all_electron_a_in_HSE06_MHz": 640, "VASP's_error_percent": {"HSE06": -1, "r²SCAN": -5, "PBEsol": 0}}, "with pure p spin": {"all_electron_a_in_HSE06_MHz": -118, "VASP's_error_percent": {"HSE06": 4, "r²SCAN": 11, "PBEsol": -4}}, "VASP's_error_in_b_in_HSE06_percent": 0}}}, "about_the_shells": "No symmetry was imposed on the runs. The approximate point group has those of the crystal's operations that keep the nearby atoms within 0.07 Å (0.2 Å in a flexible network, if its bonds match), and the main spins and their couplings within 15%, in HSE06 or on a mesh if one was run. Spins and tensors are averaged over it, since the supercell and its k-point often have less symmetry than the defect. Where they split like nuclei by more than that, the group found is too low. A shell is the nuclei of one element that lie about as far from the defect's middle and whose principal values match within about 5% of the largest, by symmetry or by chance. Its values are their mean, and its place, neighbours and axis are those of one of them. Only the defect's own atoms, those with the most spin and the most strongly coupled are given, and none that lies nearly as close to the defect's image in the next cell. The values are for one frozen structure, whose spin can be gathered on fewer atoms than ESR finds. A real centre that hops or tunnels between like distortions shows their average, and one on another of the host's sites may differ.", "approximate_point_group": "C3v", "shells": [{"nucleus": "⁵⁵Mn", "count": 1, "role": "the defect's own and the one with the most spin in HSE06", "place_Å": "0.00 0.00 0.00", "neighbours": "4 N at 1.91 to 1.99 Å", "spin_on_each_atom": {"HSE06": 3.779, "DD-PBE0": 3.763, "r²SCAN": 3.664, "PBEsol": 3.493, "PBEsol on the mesh": 3.496}, "spin_in_its_sphere_in_HSE06": {"s": 0.023, "p": 0.052, "d": 3.617}, "isotropic_a_MHz": {"HSE06": -101, "DD-PBE0": -102, "r²SCAN": -73.8, "PBEsol": -88.3, "PBEsol on the mesh": -88.3}, "core's_part_of_a_in_HSE06_MHz": -233, "axial_b_MHz": {"HSE06": -31.9, "DD-PBE0": -31.9, "r²SCAN": -30.4, "PBEsol": -29.4, "PBEsol on the mesh": -29.4}, "principal_values_in_HSE06_MHz": [-165, -69.1, -69.1], "axis_of_b_in_HSE06": "0.00 0.00 1.00", "quadrupole_coupling_eQVzz/h_MHz": {"HSE06": 120, "DD-PBE0": 119, "r²SCAN": 114, "PBEsol": 106, "PBEsol on the mesh": 106}, "η_in_HSE06": 0.0}, {"nucleus": "¹⁴N", "count": 1, "place_Å": "0.00 0.00 1.91", "from_the_nearest_atom_with_the_most_spin_Å": 1.91, "neighbours": "1 Mn at 1.91 Å and 3 Al at 1.91 Å", "spin_on_each_atom": {"HSE06": -0.079, "DD-PBE0": -0.074, "r²SCAN": -0.045, "PBEsol": 0.002, "PBEsol on the mesh": 0.001}, "spin_in_its_sphere_in_HSE06": {"s": -0.006, "p": -0.073}, "isotropic_a_MHz": {"HSE06": -3.37, "DD-PBE0": -3.29, "r²SCAN": -2.29, "PBEsol": -2.2, "PBEsol on the mesh": -2.21}, "core's_part_of_a_in_HSE06_MHz": 1.24, "axial_b_MHz": {"HSE06": -1.88, "DD-PBE0": -1.84, "r²SCAN": -1.63, "PBEsol": -1.3, "PBEsol on the mesh": -1.3}, "principal_values_in_HSE06_MHz": [-7.12, -1.49, -1.49], "axis_of_b_in_HSE06": "0.00 0.00 1.00", "quadrupole_coupling_eQVzz/h_MHz": {"HSE06": 1.85, "DD-PBE0": 1.84, "r²SCAN": 1.79, "PBEsol": 1.65, "PBEsol on the mesh": 1.63}, "η_in_HSE06": 0.0}, {"nucleus": "²⁷Al", "count": 3, "place_Å": "1.58 -0.91 2.50", "from_the_nearest_atom_with_the_most_spin_Å": 3.09, "neighbours": "4 N at 1.88 to 1.91 Å", "spin_on_each_atom": {"HSE06": 0.007, "DD-PBE0": 0.007, "r²SCAN": 0.009, "PBEsol": 0.011, "PBEsol on the mesh": 0.011}, "spin_in_its_sphere_in_HSE06": {"s": 0.002, "p": 0.004, "d": 0.001}, "isotropic_a_MHz": {"HSE06": 5.4, "DD-PBE0": 5.46, "r²SCAN": 5.99, "PBEsol": 6.2, "PBEsol on the mesh": 6.19}, "axial_b_MHz": {"HSE06": 0.78, "DD-PBE0": 0.78, "r²SCAN": 0.78, "PBEsol": 0.8, "PBEsol on the mesh": 0.8}, "principal_values_in_HSE06_MHz": [6.96, 4.72, 4.52], "axis_of_b_in_HSE06": "0.64 -0.37 0.67", "quadrupole_coupling_eQVzz/h_MHz": {"HSE06": -2.59, "DD-PBE0": -2.59, "r²SCAN": -2.51, "PBEsol": -2.53, "PBEsol on the mesh": -2.51}, "η_in_HSE06": 0.88}, {"nucleus": "²⁷Al", "count": 6, "place_Å": "1.57 2.71 0.02", "from_the_nearest_atom_with_the_most_spin_Å": 3.13, "neighbours": "4 N at 1.86 to 1.90 Å", "spin_on_each_atom": {"HSE06": 0.011, "DD-PBE0": 0.012, "r²SCAN": 0.013, "PBEsol": 0.017, "PBEsol on the mesh": 0.017}, "spin_in_its_sphere_in_HSE06": {"s": 0.002, "p": 0.003, "d": 0.003}, "isotropic_a_MHz": {"HSE06": 4.4, "DD-PBE0": 4.49, "r²SCAN": 5.04, "PBEsol": 5.97, "PBEsol on the mesh": 6.1}, "axial_b_MHz": {"HSE06": 0.68, "DD-PBE0": 0.68, "r²SCAN": 0.67, "PBEsol": 0.69, "PBEsol on the mesh": 0.69}, "principal_values_in_HSE06_MHz": [5.76, 3.94, 3.49], "axis_of_b_in_HSE06": "0.64 0.75 0.15", "quadrupole_coupling_eQVzz/h_MHz": {"HSE06": 2.35, "DD-PBE0": 2.35, "r²SCAN": 2.28, "PBEsol": 2.2, "PBEsol on the mesh": 2.17}, "η_in_HSE06": 0.79}, {"nucleus": "²⁷Al", "count": 3, "place_Å": "-1.57 -0.91 -2.46", "from_the_nearest_atom_with_the_most_spin_Å": 3.06, "neighbours": "4 N at 1.89 to 1.90 Å", "spin_on_each_atom": {"HSE06": 0.003, "DD-PBE0": 0.003, "r²SCAN": 0.003, "PBEsol": 0.005, "PBEsol on the mesh": 0.005}, "spin_in_its_sphere_in_HSE06": {"s": 0.001, "d": 0.001}, "isotropic_a_MHz": {"HSE06": 1.62, "DD-PBE0": 1.66, "r²SCAN": 1.88, "PBEsol": 2.42, "PBEsol on the mesh": 2.39}, "axial_b_MHz": {"HSE06": 0.69, "DD-PBE0": 0.69, "r²SCAN": 0.68, "PBEsol": 0.67, "PBEsol on the mesh": 0.68}, "principal_values_in_HSE06_MHz": [3.01, 0.96, 0.9], "axis_of_b_in_HSE06": "0.51 0.29 0.81", "quadrupole_coupling_eQVzz/h_MHz": {"HSE06": 1.75, "DD-PBE0": 1.76, "r²SCAN": 1.8, "PBEsol": 1.92, "PBEsol on the mesh": 1.88}, "η_in_HSE06": 0.5}, {"nucleus": "¹⁴N", "count": 3, "place_Å": "-1.65 -0.95 -0.57", "from_the_nearest_atom_with_the_most_spin_Å": 1.99, "neighbours": "3 Al at 1.86 to 1.89 Å and 1 Mn at 1.99 Å", "spin_on_each_atom": {"HSE06": 0.062, "DD-PBE0": 0.064, "r²SCAN": 0.081, "PBEsol": 0.101, "PBEsol on the mesh": 0.1}, "spin_in_its_sphere_in_HSE06": {"s": 0.002, "p": 0.022}, "isotropic_a_MHz": {"HSE06": 1.75, "DD-PBE0": 1.75, "r²SCAN": 2.73, "PBEsol": 1.48, "PBEsol on the mesh": 1.6}, "core's_part_of_a_in_HSE06_MHz": -0.49, "axial_b_MHz": {"HSE06": -0.68, "DD-PBE0": -0.68, "r²SCAN": -0.7, "PBEsol": -0.67, "PBEsol on the mesh": -0.65}, "principal_values_in_HSE06_MHz": [2.91, 1.93, 0.39], "axis_of_b_in_HSE06": "0.14 0.08 0.99", "quadrupole_coupling_eQVzz/h_MHz": {"HSE06": 0.6, "DD-PBE0": 0.6, "r²SCAN": 0.61, "PBEsol": 0.61, "PBEsol on the mesh": 0.59}, "η_in_HSE06": 0.03}, {"nucleus": "²⁷Al", "count": 3, "place_Å": "-3.11 1.79 -2.47", "from_the_nearest_atom_with_the_most_spin_Å": 4.35, "neighbours": "4 N at 1.89 to 1.90 Å", "spin_on_each_atom": {"HSE06": 0.0, "DD-PBE0": 0.0, "r²SCAN": 0.0, "PBEsol": 0.0, "PBEsol on the mesh": 0.0}, "isotropic_a_MHz": {"HSE06": 0.04, "DD-PBE0": 0.04, "r²SCAN": 0.04, "PBEsol": 0.04, "PBEsol on the mesh": 0.03}, "axial_b_MHz": {"HSE06": 0.25, "DD-PBE0": 0.25, "r²SCAN": 0.25, "PBEsol": 0.24, "PBEsol on the mesh": 0.24}, "principal_values_in_HSE06_MHz": [0.54, -0.21, -0.21], "axis_of_b_in_HSE06": "0.70 -0.40 0.59", "quadrupole_coupling_eQVzz/h_MHz": {"HSE06": 1.6, "DD-PBE0": 1.6, "r²SCAN": 1.57, "PBEsol": 1.52, "PBEsol on the mesh": 1.49}, "η_in_HSE06": 0.1}, {"nucleus": "²⁷Al", "count": 1, "place_Å": "0.00 0.00 -4.93", "from_the_nearest_atom_with_the_most_spin_Å": 4.93, "neighbours": "4 N at 1.89 to 1.92 Å", "spin_on_each_atom": {"HSE06": 0.0, "DD-PBE0": 0.0, "r²SCAN": 0.0, "PBEsol": 0.0, "PBEsol on the mesh": 0.0}, "isotropic_a_MHz": {"HSE06": 0.23, "DD-PBE0": 0.22, "r²SCAN": 0.17, "PBEsol": 0.19, "PBEsol on the mesh": 0.19}, "axial_b_MHz": {"HSE06": 0.15, "DD-PBE0": 0.15, "r²SCAN": 0.14, "PBEsol": 0.14, "PBEsol on the mesh": 0.13}, "principal_values_in_HSE06_MHz": [0.53, 0.08, 0.08], "axis_of_b_in_HSE06": "0.00 0.00 1.00", "quadrupole_coupling_eQVzz/h_MHz": {"HSE06": 2.79, "DD-PBE0": 2.79, "r²SCAN": 2.76, "PBEsol": 2.76, "PBEsol on the mesh": 2.73}, "η_in_HSE06": 0.0}], "agreement_between_methods": {"about": "Each is against HSE06. The overlap is 1 − Σ|s − s′|/Σ(|s| + |s′|) over all atoms, and is 1 where their spins are the same. The counts and the mean are over the shells above that have a principal value of 5 MHz or more in HSE06, and the mean is of the changes' sizes, in the principal value whose axis lies nearest to that of HSE06's largest. DD-PBE0 has nearly HSE06's share of exact exchange in this host, so their agreement is little test.", "DD-PBE0": {"overlap_of_the_atoms'_spins": 1.0, "shells_with_the_same_sign_of_a": "4 of 4", "same_strongest_shell": true, "mean_change_in_the_largest_principal_value_percent": 1}, "r²SCAN": {"overlap_of_the_atoms'_spins": 0.97, "shells_with_the_same_sign_of_a": "4 of 4", "same_strongest_shell": true, "mean_change_in_the_largest_principal_value_percent": 15}, "PBEsol": {"overlap_of_the_atoms'_spins": 0.93, "shells_with_the_same_sign_of_a": "4 of 4", "same_strongest_shell": true, "mean_change_in_the_largest_principal_value_percent": 21}}, "host_crystal": {"space_group": "P6_3mc", "primitive_cell_Å": ["3.1071 0.0000 0.0000", "-1.5536 2.6908 0.0000", "0.0000 0.0000 4.9789"], "supercell_matrix": [[-4, 0, 0], [1, -2, 2], [2, 5, 0]], "nearest_image_Å": 12.4}, "run_times": ["a rough start in PBEsol or PBEsol+U, an HSE06 relaxation, and the couplings in HSE06 and then in the three other methods, and in PBEsol on a mesh, in VASP (160 atoms): 3,626 s on 16 vCPUs (AMD EPYC)."]}